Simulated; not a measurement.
{"material": "amorphous SiO₂/largely crystalline HfO₂ with an oxide layer of 75% V and 25% Sn", "family": "dipole layers between amorphous silica and largely crystalline hafnia", "design": {"dopant": "Sn", "codopant": "V", "share": 75}, "added_cations_1e14_per_cm2": {"Sn": 1.81, "V": 5.44}, "method": "Learned potentials made this structure. NEP89 quenched the two films, and PET-MAD relaxed them, and then, with every mass set to 25 u, melted the middle of the stack at 5000 K, held it at 3200 K for 4.5 ps, cooled it to 1400 K in 9 ps and then to 100 K, and relaxed it. r²SCAN at 500 eV (PAW, Γ point, dipole correction) then relaxed it for up to 12 steps, towards 0.12 eV/Å. Atoms tagged 0 stayed where the potentials put them, and those tagged 2 moved as one body. The undoped stacks' and crystalline oxides' values were calculated beforehand in the DFT code, with the same PAW files. A threshold shift is the vacuum step of a blank, which is the same stack with a layer of HfO₂, less this stack's.", "check_against_measurements": "This method missed its check: for six elements, differences between mean shifts were 0.32 V off, where 0.25 was allowed and predicting no change gives 0.44. That supports a large change's direction, and not its size. The other quantities are unchecked. No measured shift was compared for Sn. No measured shift was compared for V.", "limits": "There is no silicon channel, gate metal or fixed charge, and the layer was put at the interface by hand. The potentials have no explicit long-range electrostatics. PET-MAD's energies favour large dipoles more than r²SCAN's do, so it probably exaggerates differences between layers. The slab's free faces can set its gap. The melt's height is fixed by an assumed volume for each oxide, which the added thickness mostly repeats.", "note": "This is one small glass. Its step scatters from glass to glass by 0.6 to 1.2 V, depending on the layer, so only the mean of many is a prediction. A state's shares are as the DFT code divides it among the atoms, and another division would give other shares.", "zero_of_the_shifts": "The blank only adds HfO₂ to HfO₂, which should shift nothing, yet its vacuum step lies 0.26 ± 0.05 V from that of the stack with no layer, for an unknown cause. So the zero of these shifts is unsure by about that much, and those from the blank were mostly more negative than the measured ones. This layer's mean shift is negative from the blank and positive from the stack with no layer, so the calculation doesn't show which way it moves a threshold.", "threshold_shift_of_all_cells_V": {"mean": -0.144, "standard_error": 0.078, "cells": 119, "mean_from_the_stack_with_no_layer": 0.134}, "r2SCAN": {"vacuum_step_hafnia_less_silica_eV": -1.242, "slab_gap_eV": 2.22, "highest_filled_state_shares": {"Si": 0.0, "O": 0.95, "Hf": 0.05, "V": 0.0, "Sn": 0.0}, "lowest_empty_state_shares": {"Si": 0.0, "O": 0.28, "Hf": 0.01, "V": 0.7, "Sn": 0.0}, "threshold_shift_V": -0.025, "largest_force_left_eV_per_angstrom": 0.115, "dopants": {"Sn": {"effective_coordination_number": 4.91, "oxygen_bond_angstrom": 2.013, "share_of_its_oxygens_on_Si": 0.2, "share_of_its_oxygens_on_Hf": 0.5}, "V": {"effective_coordination_number": 3.8, "oxygen_bond_angstrom": 1.71, "share_of_its_oxygens_on_Si": 0.36, "share_of_its_oxygens_on_Hf": 0.32}}, "Si_O_Si_bridges": 43, "oxygens_on_one_Si": 10, "O_O_bonds": 0}, "structure_from_the_learned_potentials": {"cell_angstrom": [10.5, 10.5, 30.0], "elements": "Si O Si O O O O O O Si O O Si O O O Si O O O Si O O O Si O O O O O Si O Si Si Si Si Si Si O O O O O Si Si O O O Si O O Si O Si Si O O Si O Si O O O O Si O O O O O Si O O O O Hf O O O O Hf O O Hf O Hf Hf O O O O O Hf O Hf O Hf O Hf Hf Hf O Hf O Hf O Hf O Hf O O Hf O O Hf O Hf O O O O O O Hf Hf Hf Hf O O O O Hf O O O O O O O O O Hf O O V O O V V V V O O O O O O Sn O O O O O Sn V O O O O O O", "tags": "110101100111101110000000111110101111000111001001001010011001101110010001122221121222121211112112111212122211222112112211121112211222222211112212111111111111111111111111111", "positions_angstrom": [[9.671, 4.577, 12.805], [8.734, 2.104, 14.446], [9.562, 9.841, 6.6], [10.186, 8.378, 11.832], [8.583, 8.67, 5.992], [10.439, 3.28, 12.264], [1.973, 1.755, 12.081], [3.155, 3.699, 8.155], [9.185, 4.072, 5.895], [3.514, 5.354, 11.602], [2.92, 0.391, 9.956], [8.667, 0.393, 12.519], [8.064, 8.316, 9.659], [2.905, 9.26, 7.888], [1.638, 8.607, 10.074], [6.218, 3.234, 10.351], [2.959, 9.336, 9.488], [1.441, 1.63, 7.591], [7.373, 2.01, 6.075], [2.531, 6.176, 7.605], [7.741, 3.559, 6.526], [5.068, 5.57, 7.885], [2.299, 7.861, 5.665], [6.284, 1.317, 8.346], [3.168, 0.833, 11.503], [1.285, 3.031, 9.901], [9.653, 8.281, 9.297], [4.765, 4.439, 12.094], [7.619, 10.333, 14.922], [8.574, 0.166, 7.617], [9.322, 6.472, 14.915], [7.752, 3.458, 8.182], [0.133, 8.973, 10.388], [7.114, 2.433, 9.275], [5.419, 3.016, 11.74], [8.878, 0.48, 14.118], [7.122, 0.737, 7.09], [2.515, 6.272, 5.988], [0.587, 4.054, 7.611], [3.375, 10.001, 12.378], [8.051, 4.277, 12.852], [3.532, 5.568, 10.001], [2.121, 0.061, 5.687], [1.067, 1.28, 6.022], [9.106, 7.193, 12.035], [4.037, 5.784, 5.511], [10.129, 0.573, 5.688], [10.269, 0.063, 10.456], [3.575, 5.255, 8.439], [0.416, 9.106, 7.112], [6.181, 2.518, 13.128], [7.108, 8.424, 6.691], [9.887, 5.787, 11.777], [5.492, 5.781, 6.324], [1.964, 9.177, 6.562], [7.726, 9.778, 10.289], [4.201, 8.603, 10.24], [1.657, 3.068, 8.327], [7.347, 8.009, 8.25], [1.371, 3.139, 11.51], [7.912, 7.274, 10.919], [6.373, 9.893, 6.532], [3.571, 6.797, 12.308], [2.197, 4.465, 11.954], [8.732, 0.407, 10.894], [0.985, 2.749, 5.313], [1.237, 5.369, 5.439], [8.284, 1.797, 10.215], [6.233, 7.219, 6.058], [6.572, 4.59, 5.998], [0.334, 4.105, 6.01], [8.696, 7.234, 13.609], [3.927, 8.402, 17.128], [2.324, 8.192, 22.867], [0.56, 3.258, 24.682], [4.072, 7.078, 23.153], [5.818, 5.671, 22.668], [0.639, 1.632, 21.051], [4.053, 1.286, 21.059], [7.577, 0.451, 24.619], [5.894, 0.301, 20.624], [4.068, 3.262, 24.68], [0.567, 0.449, 24.624], [4.066, 1.827, 23.155], [2.584, 6.07, 16.107], [0.572, 7.075, 23.16], [9.187, 5.618, 20.594], [7.564, 3.261, 24.678], [8.23, 6.423, 16.074], [5.818, 8.53, 12.295], [0.614, 6.807, 21.026], [2.697, 1.242, 18.857], [9.315, 4.411, 24.255], [5.995, 4.099, 18.561], [5.782, 5.433, 20.352], [2.311, 0.415, 22.67], [9.392, 0.415, 20.552], [9.374, 1.98, 19.224], [7.476, 2.737, 19.169], [2.314, 4.41, 24.255], [2.189, 0.411, 20.586], [5.816, 2.942, 22.86], [0.482, 8.29, 19.463], [4.065, 5.702, 24.621], [0.562, 1.824, 23.153], [4.079, 8.51, 24.682], [7.66, 8.313, 19.307], [4.083, 4.151, 20.513], [5.817, 4.412, 24.249], [7.572, 8.511, 24.68], [5.823, 8.195, 22.858], [3.997, 7.93, 19.077], [7.041, 3.906, 15.507], [9.315, 5.671, 22.674], [2.187, 5.303, 20.301], [0.217, 4.421, 20.174], [9.325, 9.663, 24.251], [9.326, 8.192, 22.866], [5.717, 1.602, 19.108], [0.495, 1.783, 17.065], [7.649, 9.686, 20.782], [0.577, 8.508, 24.687], [4.088, 6.777, 20.852], [3.949, 2.753, 18.968], [0.159, 3.29, 18.319], [7.568, 1.827, 23.149], [5.825, 9.66, 24.25], [7.462, 6.911, 21.024], [9.301, 7.02, 19.136], [5.82, 0.418, 22.668], [7.563, 5.703, 24.627], [7.572, 7.078, 23.154], [4.069, 0.451, 24.623], [2.314, 2.939, 22.87], [9.321, 0.418, 22.663], [2.309, 5.666, 22.672], [2.513, 10.349, 15.588], [7.174, 9.226, 17.478], [0.489, 9.663, 20.909], [7.522, 1.642, 20.982], [0.566, 5.7, 24.632], [2.324, 9.66, 24.255], [5.495, 9.083, 19.626], [9.314, 2.945, 22.861], [6.92, 0.089, 16.528], [0.153, 7.207, 15.542], [5.213, 0.244, 16.217], [3.984, 9.489, 15.789], [4.274, 8.455, 12.056], [7.46, 3.2, 14.079], [3.959, 5.216, 16.915], [2.557, 9.046, 19.754], [8.646, 4.154, 18.08], [9.38, 9.56, 18.998], [9.932, 5.041, 14.345], [0.39, 5.112, 17.121], [5.364, 5.737, 16.206], [0.746, 10.455, 16.446], [1.713, 6.695, 18.697], [4.005, 5.838, 18.519], [0.903, 8.726, 17.439], [3.91, 3.536, 16.983], [6.521, 6.611, 18.692], [7.132, 5.26, 17.204], [1.124, 6.56, 16.88], [7.525, 1.446, 17.264], [4.454, 1.786, 11.468], [2.115, 3.82, 18.889], [7.557, 4.332, 20.577], [10.224, 10.402, 14.753], [4.314, 8.65, 14.453]]}, "structure_after_r2SCAN": {"cell_angstrom": [10.5, 10.5, 30.0], "elements": "Si O Si O O O O O O Si O O Si O O O Si O O O Si O O O Si O O O O O Si O Si Si Si Si Si Si O O O O O Si Si O O O Si O O Si O Si Si O O Si O Si O O O O Si O O O O O Si O O O O Hf O O O O Hf O O Hf O Hf Hf O O O O O Hf O Hf O Hf O Hf Hf Hf O Hf O Hf O Hf O Hf O O Hf O O Hf O Hf O O O O O O Hf Hf Hf Hf O O O O Hf O O O O O O O O O Hf O O V O O V V V V O O O O O O Sn O O O O O Sn V O O O O O O", "tags": "110101100111101110000000111110101111000111001001001010011001101110010001122221121222121211112112111212122211222112112211121112211222222211112212111111111111111111111111111", "positions_angstrom": [[9.507, 4.494, 12.723], [8.516, 1.986, 14.397], [9.562, 9.841, 6.6], [10.104, 8.29, 11.823], [8.583, 8.67, 5.992], [10.375, 3.251, 12.234], [1.888, 1.736, 12.086], [3.155, 3.699, 8.155], [9.185, 4.072, 5.895], [3.45, 5.366, 11.592], [2.763, 0.352, 9.941], [8.553, 0.36, 12.43], [8.04, 8.303, 9.639], [2.905, 9.26, 7.888], [1.601, 8.532, 10.077], [6.228, 3.263, 10.325], [2.906, 9.302, 9.495], [1.441, 1.63, 7.591], [7.373, 2.01, 6.075], [2.531, 6.176, 7.605], [7.741, 3.559, 6.526], [5.068, 5.57, 7.885], [2.299, 7.861, 5.665], [6.284, 1.317, 8.346], [3.096, 0.879, 11.436], [1.266, 3.033, 9.896], [9.628, 8.235, 9.297], [4.734, 4.483, 12.072], [7.439, 10.167, 14.752], [8.574, 0.166, 7.617], [9.033, 6.408, 14.798], [7.752, 3.458, 8.182], [0.1, 8.909, 10.4], [7.108, 2.439, 9.26], [5.313, 3.052, 11.632], [8.706, 0.377, 14.019], [7.122, 0.737, 7.09], [2.515, 6.272, 5.988], [0.587, 4.054, 7.611], [3.504, 10.14, 12.361], [7.909, 4.098, 12.704], [3.494, 5.565, 9.994], [2.121, 0.061, 5.687], [1.067, 1.28, 6.022], [8.98, 7.134, 11.966], [4.037, 5.784, 5.511], [10.129, 0.573, 5.688], [10.244, 0.0, 10.457], [3.575, 5.255, 8.439], [0.416, 9.106, 7.112], [5.987, 2.386, 13.0], [7.108, 8.424, 6.691], [9.731, 5.715, 11.714], [5.492, 5.781, 6.324], [1.964, 9.177, 6.562], [7.688, 9.769, 10.228], [4.154, 8.632, 10.286], [1.657, 3.068, 8.327], [7.347, 8.009, 8.25], [1.322, 3.133, 11.506], [7.808, 7.246, 10.849], [6.373, 9.893, 6.532], [3.468, 6.816, 12.267], [2.15, 4.456, 11.958], [8.702, 0.386, 10.823], [0.985, 2.749, 5.313], [1.237, 5.369, 5.439], [8.289, 1.791, 10.168], [6.233, 7.219, 6.058], [6.572, 4.59, 5.998], [0.334, 4.105, 6.01], [8.44, 7.163, 13.489], [3.628, 8.377, 16.893], [1.911, 8.06, 22.592], [0.148, 3.127, 24.407], [3.66, 6.946, 22.879], [5.406, 5.54, 22.393], [0.244, 1.533, 20.762], [3.651, 1.172, 20.791], [7.164, 0.32, 24.344], [5.476, 0.188, 20.345], [3.656, 3.131, 24.406], [0.155, 0.318, 24.35], [3.654, 1.696, 22.881], [2.261, 6.061, 15.849], [0.16, 6.944, 22.886], [8.779, 5.481, 20.317], [7.152, 3.129, 24.403], [7.946, 6.37, 15.953], [5.79, 8.442, 12.308], [0.218, 6.686, 20.771], [2.331, 1.124, 18.544], [8.903, 4.279, 23.98], [5.632, 3.985, 18.27], [5.404, 5.309, 20.102], [1.899, 0.283, 22.395], [8.992, 0.306, 20.275], [8.984, 1.888, 18.966], [7.082, 2.614, 18.903], [1.902, 4.278, 23.98], [1.803, 0.329, 20.309], [5.404, 2.811, 22.585], [0.112, 8.184, 19.258], [3.653, 5.57, 24.347], [0.15, 1.693, 22.878], [3.667, 8.379, 24.407], [7.282, 8.199, 19.064], [3.719, 4.042, 20.22], [5.405, 4.28, 23.974], [7.16, 8.379, 24.405], [5.411, 8.063, 22.584], [3.577, 7.816, 18.832], [6.81, 3.826, 15.328], [8.903, 5.539, 22.4], [1.81, 5.189, 20.095], [-0.161, 4.303, 19.96], [8.913, 9.532, 23.976], [8.914, 8.061, 22.592], [5.313, 1.492, 18.826], [0.17, 1.741, 16.849], [7.256, 9.587, 20.506], [0.165, 8.376, 24.413], [3.661, 6.635, 20.571], [3.558, 2.675, 18.628], [-0.219, 3.227, 18.114], [7.156, 1.695, 22.874], [5.413, 9.528, 23.976], [7.069, 6.788, 20.762], [8.933, 6.922, 18.904], [5.408, 0.286, 22.393], [7.151, 5.572, 24.352], [7.16, 6.946, 22.88], [3.657, 0.32, 24.349], [1.901, 2.807, 22.595], [8.909, 0.286, 22.389], [1.897, 5.535, 22.397], [2.253, 10.288, 15.377], [6.77, 9.103, 17.254], [0.092, 9.568, 20.669], [7.108, 1.524, 20.7], [0.154, 5.568, 24.357], [1.912, 9.529, 23.981], [5.09, 8.94, 19.412], [8.902, 2.814, 22.587], [6.621, -0.041, 16.282], [-0.157, 7.203, 15.373], [4.942, 0.164, 15.856], [3.708, 9.408, 15.538], [4.237, 8.468, 12.12], [7.267, 3.071, 13.941], [3.642, 5.15, 16.567], [2.188, 8.964, 19.551], [8.293, 4.107, 17.908], [9.016, 9.454, 18.728], [9.663, 4.973, 14.271], [0.084, 5.105, 16.963], [5.077, 5.647, 15.878], [0.537, 10.41, 16.326], [1.453, 6.637, 18.509], [3.7, 5.748, 18.153], [0.644, 8.643, 17.26], [3.524, 3.464, 16.675], [6.159, 6.494, 18.458], [6.78, 5.189, 16.979], [0.826, 6.539, 16.676], [7.176, 1.33, 17.026], [4.251, 1.966, 11.189], [1.741, 3.733, 18.654], [7.143, 4.207, 20.339], [10.044, 10.289, 14.635], [4.026, 8.505, 14.22]]}, "run_times": ["melt and quench of 2 cells with the learned potential PET-MAD, 64 runs (171 atoms): 2,137 to 6,844 s each on 4 vCPUs (AMD EPYC, Intel Xeon).", "r²SCAN relaxation, 128 runs (171 atoms): 112 to 1,856 s each on 16 vCPUs (AMD EPYC, Intel Xeon).", "HSE06 single point, 4 runs (171 atoms): 634 to 1,281 s each on 16 vCPUs (AMD EPYC, Intel Xeon)."]}